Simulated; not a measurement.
{"formula": "BaGe3", "space_group": "I4/mmm", "property": "electric field gradients and quadrupole couplings", "method": {"name": "r²SCAN", "program": "dft", "known_error": "In our tests on 74 crystals, 83 quadrupole couplings of various elements lay typically 10% from the measured ones, and within 25% four times in five, though small ones can be far off."}, "notes": ["The gradients are for atoms at rest. Vzz is the tensor's principal value of largest size. A coupling is the size of eQVzz/h, for the isotope's tabulated quadrupole moment Q (Stone, IAEA, INDC(NDS)-0833, 2021). A site's number counts its element's sites in the structure's order.", "The remaining notes are on the crystal's structure and ground state.", "A real form can lie above another if it is made at high pressure or temperature. DFT can also misrank two forms, as r²SCAN puts rutile above anatase, and hcp Co above bcc."], "caution": "Some of these results are doubtful; see the notes after them.", "structure": {"cell": {"a": 7.819, "c": 12.891}, "sites": [["Ba", "4d", 0, 0.5, 0.25], ["Ba", "4e", 0, 0, 0.1751], ["Ge", "8i", 0.3416, 0, 0], ["Ge", "16m", 0.181, 0.181, 0.4025]], "relaxed_in": "r²SCAN", "starting_structure": "a calculated one from the Materials Project"}, "values": {"sites": {"Ba1": {"Vzz_1e21_V_per_m2": -8.88, "asymmetry": 0.0, "Vzz_axis": "along c", "isotope": "137Ba", "quadrupole_coupling_size_MHz": 50.7, "highest_NQR_line_MHz": 25.3}, "Ba2": {"Vzz_1e21_V_per_m2": -2.6, "asymmetry": 0.0, "Vzz_axis": "along c", "isotope": "137Ba", "quadrupole_coupling_size_MHz": 14.8, "highest_NQR_line_MHz": 7.41}, "Ge1": {"Vzz_1e21_V_per_m2": 11.2, "asymmetry": 0.7, "isotope": "73Ge", "quadrupole_coupling_size_MHz": 53.0, "highest_NQR_line_MHz": 8.47}, "Ge2": {"Vzz_1e21_V_per_m2": -8.58, "asymmetry": 0.35, "isotope": "73Ge", "quadrupole_coupling_size_MHz": 40.7, "highest_NQR_line_MHz": 6.71}}}, "ground_state": {"method": "r²SCAN", "program": "dft", "energy_above_hull_meV_per_atom": 142, "magnetic_order": "none"}, "notes_on_the_results": {"notes": ["At Ba2, a coarser mesh of k-points changes the gradient by 7%.", "At Ge1 and Ge2, a coarser mesh of k-points may change the gradient by up to a quarter, or by 0.04 × 10²¹ V/m² where it is small.", "The remaining notes are on the crystal's structure and ground state.", "Another structure of this formula, one from the Materials Project in space group P6_3/mmc, lies 59 meV per atom below the crystal."]}, "run_times": {"this_property": ["r²SCAN single point with electric field gradients (16 atoms, 8×8×8 k-mesh): 13 s on 16 vCPUs (AMD EPYC).", "r²SCAN single point with electric field gradients (16 atoms, 245 k-points): 26 s on 4 vCPUs (AMD EPYC).", "Together these used 5.2 vCPU-minutes."]}}